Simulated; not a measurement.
{"material": "P3₂21 SiO₂(10-10) on Fm-3m NiSi₂(110)", "what": "A dielectric film's permittivity, and the inverse capacitance of its ideal interface, calculated in r²SCAN+rVV10", "check_against_measurements": "The interface capacitance from this method failed its check against measurements, so it is only an ideal, abrupt interface's and shouldn't be taken for a real device's. On six measured capacitors it did worse than guessing, being about 60 m²/F too low for two of amorphous Al₂O₃, for which sapphire stood in, and from 7 too low to 9 too high for the others. The permittivities were far better than guessing, but also missed the bars that were set beforehand: the static one through a few crystals with soft modes, and the electronic one narrowly.", "cell": {"method": "Both lattices are from r²SCAN+rVV10 in VASP, and the electrode is strained to fit the film. This is the pair's smallest fit, whose faces needn't be those that would grow. The learned potential PET-MAD, with D3's dispersion, relaxed 32 placings and chose the endings and how the two lie. r²SCAN+rVV10 in our DFT code then relaxed the stack to 0.01 eV/Å, within any symmetry that it nearly had, and with the electrode's last 3 Å held where that potential left it. The DFT runs have no spin. It wasn't searched for unstable modes, and nothing tests whether the two would react.", "film": {"bulk_lattice_lengths_A": [4.874, 4.874, 5.383], "atoms": 135, "thickness_between_outer_atoms_A": 20.3, "plane_at_the_interface_before_relaxing": "3 O"}, "electrode": {"bulk_lattice_lengths_A": [5.375, 5.375, 5.375], "atoms": 60, "thickness_between_outer_atoms_A": 8.3, "plane_at_the_interface_before_relaxing": "4 Ni and 8 Si", "strain_in_the_plane": "+0.1% and −3.8%"}, "shortest_distance_across": "1.63 Å, from the electrode's Si to the film's O"}, "definitions": "The permittivity is along the film's normal. For a film of thickness t, 1/C per area is t/(ε ε₀) plus this one interface's inverse capacitance, and a capacitor's other interface adds its own. t counts from where the film would begin if all its atoms had the density of its middle, and each Å by which that plane is moved into the film adds 11.29/ε m²/F. A negative value only means that the film acts thinner than t. The added oxide thickness is the same quantity in Å of SiO₂. The electrode's imperfect screening is included. A small part of that, the Fermi level's rise within its bands, was worked out from its levels outside the program. Here t counts from 0.62 Å above the electrode's highest atom. Our DFT code's own output counts t from the input's dielectric_boundary, midway between the two sides, and lacks that small part, so it prints another value.", "with_relaxed_ions": {"method": "r²SCAN+rVV10, on 5×2 k-points with 0.15 eV of Gaussian smearing. A charged sheet over the film draws in 3×10¹² electrons per cm², and the values come from a straight line through the potential's change in the film. The ions relax in its field, at 0 K, with the film free along its normal and in shear but clamped in its plane. Constant forces cancel those that the first relaxation left.", "program": "Our DFT code (PAW, 500 eV)", "known_error": "The permittivity was a median of 4% from measurements at room temperature, on 39 crystals, but four of the five measured above 30 came out 18 to 110% too high. The inverse capacitance failed its check, and in trials on about 40 stacks a thicker film, a tighter relaxation or an electrode's finer k-mesh moved it by up to 0.8 m²/F, but for one that then fell into another structure.", "warnings": ["Some of these results are doubtful; see the notes after them."], "errors_from_the_lines_bend_and_any_leak_alone": {"permittivity": 0.08, "inverse_capacitance_m2_per_F": 0.5}, "static_permittivity": 4.59, "inverse_interface_capacitance_m2_per_F": -1.7, "added_oxide_thickness_A": -0.6, "notes_on_the_results": {"warnings": ["The gate stack's results may be inaccurate because the permittivity varies by 1.8% near the middle of the film. Use a thicker film of one material."]}}, "with_frozen_ions": {"method": "r²SCAN+rVV10, on 5×2 k-points with 0.15 eV of Gaussian smearing. A charged sheet over the film draws in 3×10¹² electrons per cm², and the values come from a straight line through the potential's change in the film. The ions are frozen.", "program": "Our DFT code (PAW, 500 eV)", "known_error": "The permittivity was 5% too high on average, against 36 measured crystals. This inverse capacitance wasn't compared with measurements. A k-mesh twice as fine moved it by up to 0.3 m²/F on ten electrodes. VASP repeated it within 0.5 on five of the six stacks that had a value in both codes.", "errors_from_the_lines_bend_and_any_leak_alone": {"permittivity": 0.007, "inverse_capacitance_m2_per_F": 0.1}, "electronic_permittivity": 2.43, "inverse_interface_capacitance_m2_per_F": -1.7, "added_oxide_thickness_A": -0.6}, "bulk_crystal": {"method": "The dielectric response of the film's bulk crystal in r²SCAN+rVV10, along the film's normal, at 0 K and in a fixed cell", "program": "our DFT code", "known_error": "Against measurements, the electronic value was 5% too high on average (41 crystals). The static one was a median of 5% off (43), but up to 60% too high where a mode is soft, and over three times too high in rutile.", "pressure_at_this_lattice_GPa": -0.2, "static_permittivity": 4.51, "electronic_permittivity": 2.43}, "structure": {"about": "As relaxed above. The first 135 atoms are the film's.", "cell_in_the_plane_A": [[0.0, 5.383], [-14.622, 0.0]], "symbols": "O Si O O O Si Si O O O Si O O O Si Si O O O Si O O O Si Si O O O Si O O O Si Si O O O Si O O O Si Si O O O Si O O O Si Si O O O Si O O O Si Si O O O Si O O O Si Si O O O Si O O O Si Si O O O Si O O O Si Si O O O Si O O O Si Si O O O Si O O O Si Si O O O Si O O O Si Si O O O Si O O O Si Si O O O Si O O O Si Si O O Ni Si Si Ni Si Si Ni Si Si Ni Si Si Ni Si Si Ni Si Si Ni Si Si Ni Si Si Ni Si Si Ni Si Si Ni Si Si Ni Si Si Ni Si Si Ni Si Si Ni Si Si Ni Si Si Ni Si Si Ni Si Si Ni Si Si Ni Si Si", "positions_A": "-6.18 4.91 35.59; -10.21 3.84 34.90; -5.74 2.30 34.73; -8.87 4.12 34.05; -7.78 1.11 33.49; -6.30 1.68 33.34; -8.74 5.32 32.96; -5.33 0.56 32.70; -6.32 2.96 32.32; -8.18 4.69 31.58; -7.20 3.50 31.08; -8.09 2.27 30.52; -6.23 4.09 29.94; -5.24 1.08 29.35; -8.64 1.67 29.13; -6.20 -0.11 28.83; -7.68 0.48 28.59; -8.68 2.85 28.03; -5.65 4.65 27.45; -9.61 3.47 26.87; -5.62 2.24 26.36; -8.66 4.09 25.72; -7.67 1.09 25.18; -6.18 1.67 24.97; -8.63 -0.10 24.64; -5.25 0.47 24.41; -6.19 2.89 23.91; -8.07 4.67 23.26; -7.14 3.46 22.74; -8.07 2.23 22.23; -6.21 4.01 21.54; -5.24 1.01 21.03; -8.60 1.67 20.81; -6.20 -0.16 20.48; -7.68 0.46 20.28; -8.57 2.90 19.76; -5.65 4.66 19.07; -9.55 3.40 18.59; -6.01 2.23 18.11; -8.64 3.84 17.31; -8.02 0.97 16.83; -6.51 1.52 16.76; -8.80 5.04 16.20; -5.64 0.22 16.38; -6.34 2.56 15.53; -1.31 4.91 35.57; -5.36 3.84 34.92; -0.85 2.29 34.74; -4.01 4.13 34.07; -2.91 1.11 33.51; -1.42 1.67 33.36; -3.86 5.32 32.97; -0.46 0.55 32.70; -1.44 2.96 32.34; -3.31 4.69 31.60; -2.33 3.49 31.11; -3.22 2.26 30.55; -1.37 4.07 29.95; -0.38 1.07 29.37; -3.76 1.68 29.15; -1.33 -0.12 28.85; -2.81 0.48 28.61; -3.76 2.89 28.07; -0.79 4.66 27.46; -4.70 3.46 26.90; -0.80 2.27 26.33; -3.78 4.06 25.71; -2.82 1.08 25.15; -1.34 1.67 24.93; -3.76 -0.13 24.63; -0.38 0.48 24.41; -1.35 2.86 23.83; -3.20 4.67 23.23; -2.27 3.47 22.66; -3.22 2.30 22.08; -1.34 4.06 21.48; -0.36 1.09 20.97; -3.79 1.64 20.73; -1.31 -0.10 20.42; -2.80 0.47 20.21; -3.89 2.77 19.58; -0.71 4.80 19.01; -4.90 3.36 18.47; -1.34 2.60 17.83; -4.05 3.75 17.14; -3.13 0.76 16.71; -1.82 1.69 16.58; -4.16 5.00 16.09; -0.58 0.71 16.33; -2.04 2.68 15.32; -11.05 4.91 35.56; -0.48 3.84 34.91; -10.59 2.29 34.74; -13.75 4.12 34.07; -12.65 1.11 33.51; -11.16 1.67 33.35; -13.61 5.32 32.97; -10.21 0.55 32.69; -11.19 2.95 32.34; -13.05 4.69 31.60; -12.08 3.50 31.10; -12.97 2.27 30.54; -11.11 4.07 29.95; -10.12 1.07 29.37; -13.52 1.67 29.15; -11.08 -0.12 28.85; -12.56 0.48 28.62; -13.54 2.86 28.05; -10.54 4.66 27.45; -14.48 3.46 26.89; -10.55 2.31 26.27; -13.55 4.05 25.71; -12.56 1.05 25.17; -11.10 1.67 24.90; -13.53 -0.13 24.63; -10.11 0.49 24.40; -11.18 2.81 23.76; -12.99 4.68 23.23; -12.06 3.51 22.61; -13.01 2.45 21.87; -11.06 4.16 21.54; -10.11 1.14 20.99; -13.55 1.71 20.55; -11.04 -0.05 20.43; -12.52 0.52 20.14; -13.73 2.72 19.30; -10.44 4.67 19.08; -14.69 3.52 18.27; -10.56 2.16 18.25; -13.80 4.07 17.00; -12.66 1.12 17.01; -11.10 1.52 16.88; -13.71 0.14 16.23; -10.36 0.17 16.37; -10.84 2.70 15.79; -8.05 4.40 6.11; -9.88 0.47 6.00; -9.88 2.94 6.00; -9.88 1.70 8.07; -8.05 3.08 7.93; -8.05 0.33 7.93; -8.02 4.42 9.90; -9.87 0.36 9.85; -9.85 3.07 9.86; -9.84 1.72 11.63; -8.11 3.13 11.94; -8.12 0.29 11.89; -8.31 4.43 13.96; -9.94 0.60 13.62; -10.06 2.86 14.34; -11.71 4.40 6.11; -13.53 0.47 6.00; -13.53 2.94 6.00; -13.53 1.70 8.07; -11.71 3.08 7.93; -11.71 0.33 7.93; -11.71 4.38 9.84; -13.54 0.36 9.89; -13.52 3.02 9.90; -13.50 1.65 11.78; -11.67 3.04 11.77; -11.64 0.35 11.74; -11.58 4.40 13.51; -13.41 0.36 13.86; -13.43 3.00 13.70; -0.74 4.40 6.11; -2.57 0.47 6.00; -2.57 2.94 6.00; -2.57 1.70 8.07; -0.74 3.08 7.93; -0.74 0.33 7.93; -0.75 4.37 9.86; -2.58 0.38 9.93; -2.59 3.02 9.94; -2.58 1.72 11.86; -0.70 3.03 11.80; -0.72 0.35 11.74; -0.63 4.42 13.50; -2.49 0.25 13.62; -2.52 3.09 13.80; -4.39 4.40 6.11; -6.22 0.47 6.00; -6.22 2.94 6.00; -6.22 1.70 8.07; -4.39 3.08 7.93; -4.39 0.33 7.93; -4.42 4.40 9.92; -6.22 0.42 9.97; -6.24 3.00 10.00; -6.27 1.72 12.01; -4.43 3.08 11.91; -4.41 0.32 11.88; -4.39 4.43 13.79; -6.34 0.18 13.68; -6.32 3.09 14.00"}, "run_times": ["structure search with the learned potential PET-MAD and D3 (195 atoms): 761 s on 16 vCPUs (AMD EPYC).", "r²SCAN+rVV10 relaxation of the stack in our DFT code (195 atoms): 479 s on 32 vCPUs (AMD EPYC).", "r²SCAN+rVV10 gating of the stack with frozen ions in our DFT code (195 atoms): 798 s on 16 vCPUs (AMD EPYC).", "r²SCAN+rVV10 gating of the stack with relaxed ions in our DFT code (195 atoms): 2,305 s on 32 vCPUs (AMD EPYC).", "r²SCAN+rVV10 dielectric response of the bulk crystal in our DFT code (9 atoms): 28 s on 16 vCPUs (AMD EPYC)."]}